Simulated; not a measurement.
{"formula": "Zr2VNi9", "space_group": "P4/mmm", "property": "optical response and colour of a metal", "method": {"name": "r²SCAN", "program": "dft", "known_error": "In our tests on 21 metals, its reflectance near 633 nm missed the measured one by 4 percentage points in the median, but by 19 to 28 in copper, TiN and AuAl₂, and in an earlier test by 38 in VN."}, "notes": ["The spectrum is that of independent particles, without local fields or spin–orbit coupling. The free electrons' damping isn't calculated, but taken as 0.1 eV. The transitions between bands are smeared by 0.1 eV, and their lifetimes, which would smooth peaks and dips, are left out.", "A reflectance is a flat surface's at normal incidence, and the colour is that of its mirror reflection in daylight. They and ε are means over polarisations. The film is free-standing and has that mean ε, and the sunlight is AM1.5G. The sphere is far smaller than the wavelength, and a value for a range is a mean over photon energy.", "These are the figures of the magnetic order that is given, and can change much with that order. The plasma energy and colour can be far off if the moments are false.", "The lowest plasmon is taken as the first energy at which ε₁ rises through zero with an ε₂ under 2, or under 5 if that zero is sharp. The strongest peak of energy loss can lie far higher. Over 8 eV ε₁ often grazes zero, so the plasmon can be many eV wide, and another zero could have counted. Its energy hasn't been tested against measurement.", "The remaining notes are on the crystal's structure and ground state.", "r²SCAN can give a metal moments that are too large, or that the real one lacks, and can choose the wrong order."], "caution": "The crystal's structure or ground state is in some doubt; see the notes after the results.", "values": {"unscreened_plasma_energy_of_free_electrons_eV": 2.31, "least_unscreened_plasma_energy_over_polarisations_eV": 1.84, "polarisation_of_plasmon_and_onset": "across c", "lowest_plasmon_eV": 15.15, "interband_onset_eV": null, "reflectance_percent": {"450 nm": 65, "550 nm": 65, "633 nm": 65, "650 nm": 65}, "permittivity_at_633_nm": {"ε1": 7.6, "ε2": 49}, "interband_ε2": {"0.5 eV": 28, "0.75 eV": 24, "1 eV": 29, "1.25 eV": 34, "1.5 eV": 44, "2 eV": 49, "3 eV": 25, "5 eV": 6.9}, "colour_CIELAB": {"L*": 84, "a*": 2, "b*": 0, "C*": 2}, "sunlight_absorbed_by_an_opaque_piece_percent": 38, "daylight_through_a_10_nm_film_percent": 10, "width_of_hyperbolic_range_eV": 0.0, "absorption_of_a_small_sphere_in_water_um2_per_um3": {"400 to 700 nm": 7.8, "700 to 1350 nm": 2.0}, "mean_interband_ε2_from_800_to_2500_nm": 31}, "structure": {"cell": {"a": 3.665, "c": 10.929}, "sites": [["Zr", "2g", 0, 0, 0.3274], ["V", "1a", 0, 0, 0], ["Ni", "1c", 0.5, 0.5, 0], ["Ni", "2e", 0, 0.5, 0.5], ["Ni", "2h", 0.5, 0.5, 0.3281], ["Ni", "4i", 0, 0.5, 0.1554]], "relaxed_in": "r²SCAN", "starting_structure": "a calculated one from the Alexandria database"}, "ground_state": {"method": "r²SCAN", "program": "dft", "energy_above_hull_meV_per_atom": 68, "magnetic_order": "ferromagnetic", "kind_of_order_is_decided_in_this_method": false}, "notes_on_the_results": {"notes": ["The free electrons' plasma energy is 2.31 eV (2.5 across c and 1.8 along c). The plasmon is given for light polarised across c, where the crystal conducts best. That polarisation's ε₁ first rises through zero at 0.38 eV, but with an ε₂ of 47 that is too damped to count as a plasmon. The lowest zero that is sharp, or has little loss, is the plasmon at 15.15 eV.", "Up to 8 eV, the mean ε₂ of the transitions between bands has a local peak of 49 at 1.8 eV. For light polarised across c, the ε₂ of the transitions between bands is already over 1 at 0.3 eV, the lowest energy that is looked at, so no onset is given. A clear window, in which it stays under 1 just above the plasmon, is looked for only where the plasmon lies under 5 eV.", "At 633 nm, depending on the polarisation, it reflects 64% across c and 67% along c, a contrast of 2 points by the unrounded values.", "The absorption of a small sphere of it in water has no strong, clear peak between 0.5 and 5 eV, but rises to 75 μm² per μm³ by 5 eV. The sphere's plasmon needs ε₁ near −3.5 and a small ε₂.", "From 2.45 eV to 2.58 eV, ε₁ is negative for one polarisation and positive for another, and that is the widest of several such stretches. But to count as hyperbolic it has to be larger in size than ε₂ in both, and no such range is 0.05 eV wide. Within that stretch it comes nearest at 2.52 eV, where ε is 0.71 + 30i across c and −6.9 + 36i along c.", "The remaining notes are on the crystal's structure and ground state.", "The magnetic order is undecided, since the lowest states are too close to rank with confidence."]}, "run_times": {"this_property": ["r²SCAN single point with independent-particle optics (12 atoms, 800 k-points, 400-point k-mesh for the optics, 209 bands, k·p interpolation between the k-points, spin-polarised): 2.8 min on 16 vCPUs (Intel Xeon)."]}}